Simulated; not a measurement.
{"formula": "MgNb2Ru3", "space_group": "P4/mmm", "property": "electric field gradients and quadrupole couplings", "method": {"name": "r²SCAN", "program": "dft", "known_error": "In our tests on 74 crystals, 83 quadrupole couplings of various elements lay typically 10% from the measured ones, and within 25% four times in five, though small ones can be far off."}, "notes": ["The gradients are for atoms at rest. Vzz is the tensor's principal value of largest size. A coupling is the size of eQVzz/h, for the isotope's tabulated quadrupole moment Q (Stone, IAEA, INDC(NDS)-0833, 2021). A site's number counts its element's sites in the structure's order."], "caution": "Some of these results are doubtful; see the notes after them.", "values": {"sites": {"Mg": {"Vzz_1e21_V_per_m2": -0.27, "asymmetry": 0.0, "isotope": "25Mg", "quadrupole_coupling_size_MHz": 1.31, "highest_NQR_line_MHz": 0.392}, "Nb": {"Vzz_1e21_V_per_m2": 3.26, "asymmetry": 0.0, "Vzz_axis": "along c", "isotope": "93Nb", "quadrupole_coupling_size_MHz": 25.3, "highest_NQR_line_MHz": 4.21}, "Ru1": {"Vzz_1e21_V_per_m2": -3.33, "asymmetry": 0.0, "isotope": "101Ru", "quadrupole_coupling_size_MHz": 37.0, "highest_NQR_line_MHz": 11.1}, "Ru2": {"Vzz_1e21_V_per_m2": -2.34, "asymmetry": 0.0, "isotope": "101Ru", "quadrupole_coupling_size_MHz": 26.1, "highest_NQR_line_MHz": 7.82}}}, "structure": {"cell": {"a": 3.153, "c": 9.445}, "sites": [["Mg", "1a", 0, 0, 0], ["Nb", "2g", 0, 0, 0.3259], ["Ru", "1d", 0.5, 0.5, 0.5], ["Ru", "2h", 0.5, 0.5, 0.1794]], "relaxed_in": "r²SCAN", "starting_structure": "a calculated one from the Open Quantum Materials Database"}, "ground_state": {"method": "r²SCAN", "program": "dft", "energy_above_hull_meV_per_atom": 0, "magnetic_order": "none"}, "notes_on_the_results": {"notes": ["By Löwdin's projections, Nb's d orbitals hold 4.13 electrons, and dxy + dx²−y² − (dxz + dyz)/2 − dz² is +0.09, with z along the axis of Vzz. These counts move charge from anions to cations, so they compare only between sites with like neighbours, and to about 0.03 electron. A positive imbalance makes Vzz more positive, but uneven p orbitals, which aren't counted, often outweigh it.", "At Mg, Ru1 and Ru2, a coarser mesh of k-points may change the gradient by up to a quarter, or by 0.04 × 10²¹ V/m² where it is small."]}, "run_times": {"this_property": ["r²SCAN single point with electric field gradients (6 atoms, 3,888 k-points): 11 s on 16 vCPUs (AMD EPYC).", "r²SCAN single point with electric field gradients (6 atoms, 1,960 k-points): 21 s on 4 vCPUs (AMD EPYC).", "r²SCAN single point (6 atoms, 968 k-points): 16 s on 4 vCPUs (AMD EPYC).", "Together these used 5.4 vCPU-minutes."]}}